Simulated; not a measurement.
{"formula": "Rb3B6O10Cl", "space_group": "R3m", "property": "electric field gradients and quadrupole couplings", "method": {"name": "r²SCAN", "program": "dft", "known_error": "In our tests on 74 crystals, 83 quadrupole couplings of various elements lay typically 10% from the measured ones, and within 25% four times in five, though small ones can be far off."}, "notes": ["The gradients are for atoms at rest. Vzz is the tensor's principal value of largest size. A coupling is the size of eQVzz/h, for the isotope's tabulated quadrupole moment Q (Stone, IAEA, INDC(NDS)-0833, 2021). A site's number counts its element's sites in the structure's order.", "The remaining notes are on the crystal's structure and ground state.", "The gap in r²SCAN is typically 20 to 30% too narrow, by our tests."], "structure": {"cell": {"a": 10.257, "c": 9.06}, "sites": [["Rb", "9b", 0.156, 0.844, 0], ["B", "9b", 0.1474, 0.8526, 0.5588], ["B", "9b", 0.2461, 0.7539, 0.3442], ["O", "3a", 0, 0, 0.6798], ["O", "9b", 0.2176, 0.7824, 0.4947], ["O", "18c", 0.1045, 0.4373, 0.2643], ["Cl", "3a", 0, 0, 0.2115]], "relaxed_in": "r²SCAN", "starting_structure": "a guess, made by putting other elements into another crystal's structure, and relaxing or resizing it with learned potentials"}, "values": {"sites": {"Rb": {"Vzz_1e21_V_per_m2": 4.15, "asymmetry": 0.06, "isotope": "87Rb", "quadrupole_coupling_size_MHz": 13.4, "highest_NQR_line_MHz": 6.71}, "B1": {"Vzz_1e21_V_per_m2": 2.54, "asymmetry": 0.06, "isotope": "11B", "quadrupole_coupling_size_MHz": 2.49, "highest_NQR_line_MHz": 1.25}, "B2": {"Vzz_1e21_V_per_m2": 0.69, "asymmetry": 0.32, "isotope": "11B", "quadrupole_coupling_size_MHz": 0.677, "highest_NQR_line_MHz": 0.344}, "O1": {"Vzz_1e21_V_per_m2": -13.7, "asymmetry": 0.0, "isotope": "17O", "quadrupole_coupling_size_MHz": 8.45, "highest_NQR_line_MHz": 2.54}, "O2": {"Vzz_1e21_V_per_m2": 11.1, "asymmetry": 0.79, "isotope": "17O", "quadrupole_coupling_size_MHz": 6.89, "highest_NQR_line_MHz": 1.89}, "O3": {"Vzz_1e21_V_per_m2": 8.66, "asymmetry": 0.09, "isotope": "17O", "quadrupole_coupling_size_MHz": 5.36, "highest_NQR_line_MHz": 1.61}, "Cl": {"Vzz_1e21_V_per_m2": -0.76, "asymmetry": 0.0, "Vzz_axis": "along c", "isotope": "35Cl", "quadrupole_coupling_size_MHz": 1.51, "highest_NQR_line_MHz": 0.753}}}, "ground_state": {"method": "r²SCAN", "program": "dft", "energy_above_hull_meV_per_atom": 4, "magnetic_order": "none"}, "notes_on_the_results": {"notes": ["By Löwdin's projections, Cl's p orbital along the axis of Vzz holds 1.94 electrons, and the two across it 1.93 each on average. These counts move charge from anions to cations, so they compare only between sites with like neighbours, and to about 0.03 electron. In our tests an imbalance of under 0.2 electron followed the gradient poorly."]}, "run_times": {"this_property": ["r²SCAN single point with electric field gradients (20 atoms, 175 k-points): 22 s on 4 vCPUs (Intel Xeon).", "r²SCAN single point (20 atoms, 175 k-points): 21 s on 4 vCPUs (Intel Xeon).", "Together these used 2.9 vCPU-minutes."]}}